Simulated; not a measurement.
{"formula": "LaAu2Sb", "space_group": "Pmmn", "property": "electric field gradients and quadrupole couplings", "method": {"name": "r²SCAN", "program": "dft", "known_error": "These runs use's own PAW data, which differ from the ground state's."}, "notes": ["The gradients are for atoms at rest. Vzz is the tensor's principal value of largest size. A coupling is the size of eQVzz/h, for the isotope's tabulated quadrupole moment Q (Stone, IAEA, INDC(NDS)-0833, 2021).", "Spin–orbit coupling is left out, which can move the gradients at and beside Au and Sb. In our tests it moved some heavy elements' by next to nothing, and Bi's in Bi₂Se₃ by over half."], "caution": "Some of these results are doubtful; see the notes after them.", "values": {"sites": {"La": {"Vzz_1e21_V_per_m2": 1.7, "asymmetry": 0.77, "isotope": "139La", "quadrupole_coupling_size_MHz": 8.47, "highest_NQR_line_MHz": 1.7}, "Au": {"Vzz_1e21_V_per_m2": 17.7, "asymmetry": 0.53, "Vzz_axis": "at 90° to its shortest bond (to Sb)", "isotope": "197Au", "quadrupole_coupling_size_MHz": 234, "highest_NQR_line_MHz": 122}, "Sb": {"Vzz_1e21_V_per_m2": 12.7, "asymmetry": 0.38, "isotope": "121Sb", "quadrupole_coupling_size_MHz": 167, "highest_NQR_line_MHz": 48.9}}}, "structure": {"origin_choice": 2, "cell": {"a": 4.79, "b": 6.862, "c": 5.885}, "sites": [["La", "2a", 0.25, 0.25, 0.1337], ["Au", "4e", 0.25, -0.0027, 0.6722], ["Sb", "2b", 0.25, 0.75, 0.2805]], "relaxed_in": "r²SCAN", "starting_structure": "a calculated one from the Alexandria database"}, "ground_state": {"method": "r²SCAN", "program": "dft", "energy_above_hull_meV_per_atom": 128, "magnetic_order": "none"}, "notes_on_the_results": {"notes": ["By Löwdin's projections in the DFT code, Au's d orbitals hold 9.66 electrons, and dxy + dx²−y² − (dxz + dyz)/2 − dz² is −0.03, with z along the axis of Vzz. These counts move charge from anions to cations, so they compare only between sites with like neighbours, and to about 0.03 electron. A positive imbalance makes Vzz more positive, but uneven p orbitals, which aren't counted, often outweigh it.", "The gradient at Au is less sure than the known error says. Those of linear gold(I) were 11 to 38% too small, and those of square-planar gold(III) up to 1.9 mm/s off, most of all where the measured one is near zero.", "At La and Sb, a coarser mesh of k-points may change the gradient by up to a quarter, or by 0.04 × 10²¹ V/m² where it is small."]}, "run_times": {"this_property": ["r²SCAN single point with electric field gradients (8 atoms, 2,080 k-points): 97 s on 4 vCPUs (Intel Xeon).", "r²SCAN single point with electric field gradients on a coarser k-mesh as a check (8 atoms, 980 k-points): 31 s on 4 vCPUs (Intel Xeon).", "r²SCAN single point (8 atoms, 420 k-points): 37 s on 4 vCPUs (Intel Xeon).", "Together these used 11 vCPU-minutes."]}}